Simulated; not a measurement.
{"formula": "NaY2TaO6", "space_group": "R3", "property": "orbital make-up of the electronic states", "method": {"name": "r²SCAN, with Löwdin's projections of the states", "program": "our DFT code", "known_error": "In our tests on 61 crystals, our DFT code and VASP agreed within 0.05 eV on a centre and 1 point on a share nine times in ten, but another choice of orbitals often changes a share by 10 to 60% of itself, and typically moves a centre by 0.1 eV, or by 0.3 for an early metal's d and 0.7 for a metal's p."}, "notes": ["Our DFT code projects the states on free atoms' orbitals, made orthogonal by Löwdin's method, and our own script averages over energy, so counts and shares are approximate.", "A shell's centre is the mean energy of the middle 80% of its filled states, over all its element's atoms, and its marks are the means around their 10% and 90% points. Its count includes its share of the bonds, so a formally empty shell has one too.", "What a shell has below the lowest energy that is counted, as in the 2s bands of N, O and F, is left out, so its count can be short.", "Energies are from the valence-band top, and states are counted down to −12 eV. A shell may have gaps between its marks, so its centre is a mean and needn't be a level. Weight in a distant band can pull a mark far out, and the centre too.", "The shares of the highest filled and the lowest empty state are means over any states that are degenerate with them. Those within 0.3 eV can differ, since a flatter band nearby can outweigh that state.", "The rest of the states lies in shells that aren't named, such as most elements' outer s, or in no orbital, as between the atoms. Most metals' empty p shells aren't projected on, so their neighbours' counts and shares take in part of that weight.", "The d shell of Y is wide enough to take in part of the neighbours' states, so its weight in the filled states can be too high.", "These states are calculated without spin–orbit coupling, which would split Ta 5d.", "The remaining notes are on the crystal's structure and ground state.", "In a wide-gap oxide of Ti, V, Nb, Ta, Mo or W, the gap in r²SCAN is typically 0 to 15% below the measured edge of absorption, by our tests."], "values": {"filled_shells": {"Y 4d": {"electrons_per_atom": 1.2, "centre_eV": -2.27, "lower_mark_eV": -3.5, "upper_mark_eV": -0.7}, "Ta 5d": {"electrons_per_atom": 2.3, "centre_eV": -3.18, "lower_mark_eV": -3.6, "upper_mark_eV": -2.2}, "O 2p": {"electrons_per_atom": 5.0, "centre_eV": -1.64, "lower_mark_eV": -3.4, "upper_mark_eV": -0.2}}, "shares_within_0.3_eV_of_the_valence_band_top_percent": {"O 2p": 95, "Y 4d": 2, "the rest": 3}, "shares_within_0.3_eV_of_the_conduction_band_bottom_percent": {"Ta 5d": 57, "Y 4d": 20, "O 2p": 17, "the rest": 6}, "shares_of_the_highest_filled_state_percent": {"O 2p": 96, "Y 4d": 1, "the rest": 2}, "shares_of_the_lowest_empty_state_percent": {"Ta 5d": 60, "Y 4d": 21, "O 2p": 14, "the rest": 6}}, "structure": {"cell": {"a": 5.63, "c": 14.845}, "sites": [["Na", "3a", 0, 0, 0], ["Y", "3a", 0, 0, 0.2209], ["Y", "3a", 0, 0, 0.724], ["Ta", "3a", 0, 0, 0.5163], ["O", "9b", 0.0427, 0.3465, 0.1204], ["O", "9b", 0.0685, 0.6786, 0.2749]], "relaxed_in": "r²SCAN", "starting_structure": "a calculated one from the Alexandria database"}, "ground_state": {"method": "r²SCAN", "program": "our DFT code", "energy_above_hull_meV_per_atom": 46, "magnetic_order": "none"}, "notes_on_the_results": {"notes": ["The remaining notes are on the crystal's structure and ground state.", "Another structure of this formula, one built by analogy with a form of NaLa₂TaO₆, in space group P2_1/c, lies 14 meV per atom below the crystal."]}, "run_times": {"this_property": ["Our DFT code, r²SCAN single point with density of states (10 atoms, 6×6×6 k-mesh, 12×12×12 k-mesh for the density of states): 13 s on 16 vCPUs (AMD EPYC)."]}}